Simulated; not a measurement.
{"defect": "interstitial H", "place": "5.7 Å from the electrode's outer plane at interface 1, in the amorphous Ta₂O₅", "stack": "amorphous Ta₂O₅ between TiN(001) electrodes", "series": ["Interstitial H, in a stack of amorphous Ta₂O₅ between TiN(001) electrodes, by its depth", "Interstitials in the middle of the oxide, in a stack of amorphous Ta₂O₅ between TiN(001) electrodes, by the element", "Interstitial H in the middle of the oxide, for amorphous Ta₂O₅ between electrodes, by the electrode"], "model": "The clean cell has 270 atoms and an area of 116 Å², with sides of 10.8 and 10.8 Å. It repeats the electrode and the oxide with no vacuum, so it's a shorted capacitor with two interfaces, whose outer planes of metal are 18.3 Å apart. The electrode is 5 atomic planes of rock-salt TiN(001). It has r²SCAN's lattice. The oxide has its exact formula, with no further oxygen for the electrode. So thin a glass lies partly in layers along the electrodes. The learned potential PET-MAD melted the oxide and cooled it over 19 ps to its bulk's density, with springs that kept the electrode whole and the layers from mixing. r²SCAN took the lowest of 3 such stacks, tried 28 local disturbances on it (none of the last round lowered it by over 0.06 eV), and relaxed its atoms and period. It is one model, and a real interface has many structures. A barrier comes from a straight line through the oxide's inner potentials, extended towards the metal, though in a glass they can bend. ", "method": "Plane-wave PAW DFT, with waves that fade out about a cutoff of 510 eV and end at 561, a shifted 2×2×1 k-mesh and 0.2 eV of Gaussian smearing, extrapolated to none. The meta-GGA r²SCAN and the screened hybrid HSE06 each relaxed all the atoms, and the meta-GGA LAK is a single point on r²SCAN's structures. Each functional's last run had a search for lower electronic states, and a free spin unless a note says otherwise. A hybrid gives the oxide the widest gap of these, and is the least suited to the metal. The learned potential PET-MAD relaxed 27 starts at this site. r²SCAN relaxed 3 of the resulting forms, and then the lowest with its ions moved as for a higher and a lower charge. HSE06 began from r²SCAN's lowest, from any near rival of another charge, and with those moves if a level lay near the Fermi level. Before r²SCAN's lowest form was chosen, another learned potential relaxed 64 distortions of the best so far, and r²SCAN relaxed 3 of the new forms that it gave. The lattice is the clean stack's. Every formation energy includes r²SCAN's step to a 4×4×1 mesh, which is +0.01 eV. The oxide's band edges are its bulk's in the same functional, lined up by the potential at its inner atoms. A glass's lie in the tails of its bands. The cell is neutral, so any charge on the defect comes from the electrodes, whose Fermi level sets it. Every value is for this cell's 8.6 × 10¹³ defects per cm², with no correction to a lone defect. Inside the oxide that density favours smaller charges, lowers a positive defect's levels and raises a negative one's. No value has vibrations or temperature.", "known_errors": "Against 10 measured barriers for electrons, in stacks with stoichiometric interfaces, HSE06 was 1.34 eV off on average (42% of their size), mostly too low. That failed our check, as it did no better between like cases than predicting no change. Against 8 measured barriers for electrons, in stacks with oxidised interfaces, HSE06 was 0.80 eV off on average (25% of their size), mostly too low. That failed our check, as it did no better between like cases than predicting no change. A defect's shift of the barrier had the measured sign in 9 of 9 cases in HSE06, as a median over sites, though 7 of those medians were under 0.1 eV. No formation energy or size of a shift was checked. Where this model's barriers differ from a real gate's, a defect inside the oxide can take another charge there, and its energy differs by about its charge times that. In r²SCAN, doubling the cell's area (at one k-point) lowered the formation energies of charged defects inside the oxide by 0.07 to 0.21 eV in HfO₂ (four cases, averaging 3.5% of their mean size) and by 0.4 to 0.5 eV in SiO₂ (three, 23%). It moved two in amorphous Al₂O₃ by −0.1 and +0.7 eV, the second of which had rebuilt the small cell's glass, and two at an interface by up to 0.06 eV. A harder search, from other random starts, agreed within 0.02 eV in 22 of 23 sampled cases, and lowered one O vacancy in a glass by 1.4 eV (23%). Both used only PET-MAD. Further starts from another learned potential lowered 5 of 50 cases by over 0.1 eV, by a median of 0.4 eV (19%) and up to 4.8, and the method says whether this case had those. No search annealed, so a lower form can still be missed, above all in a glass.", "notes": ["In HSE06 and r²SCAN the bonding also changed over 5 Å from the defect (O214–Ta228), which is particular to this model, and the bands' shifts include that dipole.", "In LAK and r²SCAN the oxide's inner atoms hold a little charge at the Fermi level, in the tails of the electrode's states or in states of their own.", "Only places within 3 to 4 Å of one void were tried, and in a glass a search from 1 Å away has ended half an eV apart."], "conventions": "A formation energy exchanges atoms with H₂ molecules. Edges and peaks count from the Fermi level, and the near atoms' places from the defect, with z rising through the oxide from interface 1 to 2. The barrier runs from the Fermi level to the oxide's conduction edge, and HSE06's is for its own relaxed stack. The bands' shift fades towards a far electrode because the two are shorted. A peak is one in the density of Kohn–Sham states on the oxide's atoms near the defect, between −5 and +2.8 eV, and isn't a charge transition level. An orbital of both spins that lay wholly on those atoms would count as two states. The defect's charge state counts from the clean site, and is inferred from the count of electrons, the spin and the electrode's gain of Bader electrons, where those agree. Other charge states are given if they were found within 0.7 eV in r²SCAN, or 0.35 in HSE06. The electrode's gain is a tenth to four fifths of the charge, since the oxide's polarisation offsets part of it, and its outer layer can take part.", "formation_energy_eV": {"HSE06": 0.18, "LAK": 0.26, "r²SCAN": 0.26}, "inferred_charge_state": {"HSE06": "−1", "LAK": "−1", "r²SCAN": "−1"}, "other_charge_states_found_eV_higher": {"HSE06": {"+1": 0.23}, "LAK": {"+1": 0.33}, "r²SCAN": {"+1": 0.22}}, "electron_barrier_of_the_clean_interface_eV": {"HSE06": 0.63, "LAK": 0.4, "r²SCAN": 0.38}, "agreement_of_the_functionals": {"formation_energy": "the same sign in all, with a spread of 0.08 eV, or 34% of its mean size"}, "relaxed_structure": {"HSE06": {"bonds_angstrom": {"H271": {"Ta141": 1.92, "Ta202": 1.93}}, "broken_bonds_angstrom": {"O214–Ta228": 3.08}, "largest_move_of_a_host_atom_angstrom": {"within 5 Å": 0.28, "beyond": 0.54}, "near_atoms_angstrom": {"H271": [0.0, 0.0, 0.0], "Ta141": [1.23, -1.27, 0.75], "Ta202": [-1.68, -0.94, -0.02], "O155": [-0.53, -1.19, 1.71], "O192": [-1.43, 0.04, -1.67], "O257": [-0.21, -2.14, -0.57], "O210": [1.94, 0.44, 1.29], "O132": [-2.09, 0.76, 0.94], "O131": [1.98, -1.09, -1.08], "O197": [-0.92, 3.27, 0.79], "O222": [1.03, 0.39, -3.43], "Ta168": [2.63, -0.12, -2.46], "Ta226": [-0.98, 0.33, -3.48], "O158": [1.4, -2.95, 1.75], "Ta151": [-2.33, 2.41, 1.62], "O235": [-2.73, -2.26, 1.35], "O219": [-2.52, -2.69, -1.2]}}, "r²SCAN": {"bonds_angstrom": {"H271": {"Ta141": 1.92, "Ta202": 1.92}}, "broken_bonds_angstrom": {"O214–Ta228": 2.93}, "largest_move_of_a_host_atom_angstrom": {"within 5 Å": 0.29, "beyond": 0.42}}}, "other_minima_without_the_electronic_search": {"HSE06": [{"eV_higher": 0.23, "bonded_to": "one O"}], "r²SCAN": [{"eV_higher": 0.22, "bonded_to": "one O"}, {"eV_higher": 0.4, "bonded_to": "one O"}, {"eV_higher": 0.48, "bonded_to": "one O"}, {"eV_higher": 0.93, "bonded_to": "one Ta"}]}, "electrons": {"HSE06": {"oxide_edges_nearest_the_defect_in_the_clean_stack_eV": {"valence": -4.08, "conduction": 0.71}, "those_edges_as_the_layer_of_defects_shifts_them_eV": {"valence": -4.01, "conduction": 0.77}, "peaks_that_it_adds_in_that_gap": [{"eV": -3.3, "state": "filled", "states_on_the_near_atoms": 1.7, "mostly_on": ["H271", "O257", "O155", "O192"]}], "bader_electrons_gained_by_the_electrode": -0.28, "bader_charges": {"H271": -0.4, "Ta141": 3.05, "Ta202": 3.01}, "their_changes_from_the_clean_stack": {"Ta141": -0.06, "Ta202": -0.08}, "spin_on_the_near_atoms_muB": 0.0, "shift_of_the_oxide's_bands_eV_by_distance_from_that_interface": {"4 Å": 0.06, "7 Å": 0.07, "9 Å": 0.07, "12 Å": 0.06, "14 Å": 0.03}}, "LAK": {"oxide_edges_nearest_the_defect_in_the_clean_stack_eV": {"valence": -3.45, "conduction": 0.46}, "those_edges_as_the_layer_of_defects_shifts_them_eV": {"valence": -3.37, "conduction": 0.54}, "peaks_that_it_adds_in_that_gap": [{"eV": -2.84, "state": "filled", "states_on_the_near_atoms": 1.6, "mostly_on": ["H271", "O257", "O155", "O192"]}], "bader_electrons_gained_by_the_electrode": -0.26, "bader_charges": {"H271": -0.44, "Ta141": 3.08, "Ta202": 3.04}, "their_changes_from_the_clean_stack": {"Ta141": -0.04, "Ta202": -0.06}, "spin_on_the_near_atoms_muB": 0.0, "shift_of_the_oxide's_bands_eV_by_distance_from_that_interface": {"4 Å": 0.07, "7 Å": 0.09, "9 Å": 0.1, "12 Å": 0.08, "14 Å": 0.05}}, "r²SCAN": {"oxide_edges_nearest_the_defect_in_the_clean_stack_eV": {"valence": -3.28, "conduction": 0.44}, "those_edges_as_the_layer_of_defects_shifts_them_eV": {"valence": -3.21, "conduction": 0.51}, "peaks_that_it_adds_in_that_gap": [{"eV": -2.66, "state": "filled", "states_on_the_near_atoms": 1.6, "mostly_on": ["H271", "O257", "O155", "O192"]}], "bader_electrons_gained_by_the_electrode": -0.25, "bader_charges": {"H271": -0.4, "Ta141": 2.99, "Ta202": 2.95}, "their_changes_from_the_clean_stack": {"Ta141": -0.05, "Ta202": -0.06}, "spin_on_the_near_atoms_muB": 0.0, "shift_of_the_oxide's_bands_eV_by_distance_from_that_interface": {"4 Å": 0.06, "7 Å": 0.08, "9 Å": 0.09, "12 Å": 0.07, "14 Å": 0.04}}}, "run_times": ["search of the defect's forms with the learned potential PET-MAD (271 atoms): 310 s on 16 vCPUs (Intel Xeon).", "relaxation with r²SCAN, 2 runs (270 atoms): 133 to 1,037 s each on 16 vCPUs (AMD EPYC, AMD EPYC 9755).", "single point with r²SCAN, 5 runs (270 to 271 atoms): 274 to 1,105 s each on 32 vCPUs (AMD EPYC, Intel Xeon).", "relaxation with r²SCAN, 8 runs (271 atoms): 376 to 2,775 s each on 32 vCPUs (AMD EPYC, Intel Xeon).", "relaxations with a learned potential, and not DFT (271 atoms): 16 s on one shared H100.", "single point with HSE06 (270 atoms): 236 s on one H200.", "relaxation with HSE06 (270 atoms): 2,590 s on 32 vCPUs (Intel Xeon).", "run in the DFT code that needed a larger machine, 3 runs (270 to 271 atoms): 1,549 to 9,376 s each on 60 vCPUs (AMD EPYC, Intel Xeon).", "single point with HSE06, 3 runs (270 to 271 atoms): 259 to 610 s each on one H100.", "relaxation with HSE06, 2 runs (271 atoms): 1,482 to 2,575 s each on 60 vCPUs (AMD EPYC, Intel Xeon).", "relaxation with HSE06 (270 atoms): 164 s on one H100.", "single point with LAK, 3 runs (270 to 271 atoms): 605 to 2,349 s each on 32 vCPUs (AMD EPYC, AMD EPYC 9755, Intel Xeon)."]}